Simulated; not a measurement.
{"property": "charge levels of a point defect", "host": "bulk 2H-MoS₂", "formula": "MoS2", "space_group": "P6_3/mmc", "defect": "an interstitial H", "symbol": "H_i", "method": "The defects' values and the gaps are calculated by DFT, and not measured. The main ones are the hybrid HSE06's, with r²SCAN's beside them where those were obtained. The program is the DFT code, a plane-wave PAW code, at 420 eV, with one mean-value k-point in each supercell. In every functional the cell is held at the measured lattice, and the host's sites and the distances between them are r²SCAN's. At each charge r²SCAN relaxed many starts in the small cell (sites, bonds made or broken, spins and random moves), and the best of those in the main cell. HSE06 then relaxed the best few at the charges that might be stable, with further starts where a carrier might settle on one atom. Charged cells have Kumagai and Oba's correction (Phys. Rev. B 89, 195205), by our own code, with the static permittivity. Band edges are the perfect crystal's in the same functional, a hybrid's from a coarse mesh plus r²SCAN's change to a fine one, and they aren't shifted to the measured gap. As a check of the size, r²SCAN's lowest structures were relaxed again in the large cell. There is no spin–orbit coupling, dispersion term or vibrational energy. Each run's spin is collinear and fixed. Open shells with no net spin were tried only on dangling bonds in a covalent crystal, or where some moments had turned over by themselves. Holes on separate anions were mostly tried only with parallel spins, so their net spin is undecided.", "known_error": "Against 60 measured levels of pairs, most of them in Si and none a deep one in an oxide, this method's HSE06 missed by 0.09 eV on average and by at most 0.42, so close levels or spins may be in the wrong order, and 14 of the 60 came out metastable or at or beyond a band's edge. Against 18 measured binding energies HSE06 missed by 0.21 eV on average and by at most 0.74, nearly always binding too strongly. Other functionals' values weren't checked against measurements. Levels in wide-gap oxides and nitrides are probably less sure, since they move with the share of exact exchange. The large cell moved about 95% of r²SCAN's levels and bindings by 0.09 eV or less, though it tends to move a layered host's further. Searching 61 defects again, with three times the random moves, found a lower state in HSE06 for 5 of them, by 0.2 to 0.5 eV, and at 7 of 183 stable charges.", "definitions": "Each charge has the lowest sites, shape and spin that were found for it, so a level may join states on unlike sites. Levels are thermodynamic. Stable charges, structures and unlabelled values are HSE06's. A level at or just beyond an edge is of a localised state, and may lie inside the real gap, above all where HSE06's is too narrow. Another functional's values are for the same charges, from its own valence band, and may lie outside its own gap. They're left out where no such state was obtained in it, or its lowest isn't counted. A state isn't counted if a carrier has over 30% of its weight spread on the far half of the atoms, so shallow, hydrogen-like levels are missing, and such a donor or acceptor shows as charged across the gap. Nor is one in which the host breaks down at an extreme charge, by joining its anions with more holes than the parts bring or by further atoms leaving their sites, though most that have a milder charge's shape do count, as do most pairs with v_O at +2. Such states weren't searched in full. A state's energy is its cell's less the perfect cell's, with its electrons exchanged at the valence band's top and no reservoir for its atoms. Its nearest atoms are in Å from its middle. An atom's moment is the spin in its share of the cell, which can be a neighbour's dangling bond's. A small v is a vacancy.", "notes_with_values_in_HSE06_unless_they_name_another_method": [], "band_gap_eV": {"HSE06": 1.44, "r2SCAN": 1.0}, "stable_charges_in_HSE06": [1, 0, -1], "charge_transition_levels": [{"transition": "(+1/0)", "above_valence_band_eV": {"HSE06": 0.95, "r2SCAN": 0.66, "r2SCAN_in_the_large_cell": 0.66}, "below_conduction_band_in_HSE06_eV": 0.49}, {"transition": "(0/-1)", "above_valence_band_eV": {"HSE06": 1.19, "r2SCAN": 0.85, "r2SCAN_in_the_large_cell": 0.83}, "below_conduction_band_in_HSE06_eV": 0.25}], "states": [{"method": "HSE06", "charge": 1, "stable_for_fermi_levels_eV": [0.0, 0.95], "net_spin_μB": 0, "structure": "One H lies between the sites, with 1 S at 1.36 Å.", "energy_eV": {"HSE06": -15.207}, "of_which_Kumagai_Oba_correction_eV": 0.144, "nearest_atoms": ["H 0.00 0.00 0.00", "S 0.00 0.00 -1.36", "S -1.58 0.90 1.84", "S 1.59 0.90 1.84", "S 0.01 -1.85 1.84"], "next_state_found": {"method": "HSE06", "higher_by_eV": {"HSE06": 0.22}, "net_spin_μB": 0, "structure": "One H lies between the sites, with 3 Mo at 1.85 Å."}}, {"method": "HSE06", "charge": 0, "stable_for_fermi_levels_eV": [0.95, 1.19], "net_spin_μB": 1, "structure": "One H lies between the sites, with 1 S at 1.38 Å. Its largest moments, in μB, are 0.68 on Mo, 0.11 on H and 0.10 on S.", "energy_eV": {"HSE06": -14.26}, "of_which_Kumagai_Oba_correction_eV": 0, "nearest_atoms": ["H 0.00 0.00 0.00", "S -0.84 -0.48 0.98", "S 2.25 -0.54 1.10", "S 0.66 2.22 1.10", "S 0.64 -1.46 -2.01", "S -0.95 1.29 -2.01", "Mo 0.66 -1.46 2.61", "Mo -0.94 1.30 2.61", "S 2.22 1.29 -2.00", "Mo -2.58 -1.49 2.71"], "next_state_found": {"method": "HSE06", "higher_by_eV": {"HSE06": 0.22}, "net_spin_μB": 1, "structure": "One H lies between the sites, with 3 Mo at 1.82 to 2.07 Å. Its largest moments, in μB, are 0.68 on Mo."}}, {"method": "HSE06", "charge": -1, "stable_for_fermi_levels_eV": [1.19, 1.44], "net_spin_μB": 0, "structure": "One H lies between the sites, with 1 S at 1.41 Å.", "energy_eV": {"HSE06": -13.071}, "of_which_Kumagai_Oba_correction_eV": 0.123, "nearest_atoms": ["H 0.00 0.00 0.00", "S 0.97 0.56 -0.85", "S -0.46 -2.10 -1.05", "S -2.06 0.65 -1.06", "S -0.43 1.59 2.04", "S 1.16 -1.17 2.04", "Mo 1.12 -1.16 -2.55", "Mo -0.44 1.55 -2.55", "S -2.01 -1.16 2.04"], "next_state_found": {"method": "HSE06", "higher_by_eV": {"HSE06": 0.42}, "net_spin_μB": 2, "structure": "One H lies between the sites, with 3 Mo at 1.75 to 2.06 Å. Its largest moments, in μB, are 0.66 on Mo, 0.66 on Mo, 0.34 on Mo and 0.12 on H."}}], "search": {"charges_tried": [-3, -2, -1, 0, 1, 2, 3], "r2SCAN_relaxations_in_the_small_cell": 275, "r2SCAN_relaxations_in_the_main_cell": 20, "HSE06_relaxations": 8}, "host_crystal": {"lattice": "measured (Physical Review B 65, 0921051, 2002), with the atoms relaxed in r²SCAN", "primitive_cell_Å": ["3.1690 0.0000 0.0000", "-1.5845 2.7444 0.0000", "0.0000 0.0000 12.3240"], "atoms_Å": ["Mo 0.0000 1.8296 3.0810", "Mo 1.5845 0.9148 9.2430", "S 0.0000 1.8296 7.6898", "S 1.5845 0.9148 4.6342", "S 1.5845 0.9148 1.5278", "S 0.0000 1.8296 10.7962"], "static_permittivity_in_r2SCAN_xx_yy_zz": [14.9, 14.9, 6.0], "supercells": {"small": {"atoms": 72, "nearest_image_Å": 11}, "main": {"atoms": 120, "nearest_image_Å": 12.7, "matrix": [[4, 0, 0], [0, -1, -1], [3, 5, 0]], "k_point": [0.23, 0.27, 0.25]}, "large": {"atoms": 240, "nearest_image_Å": 17.6}}}, "run_times": ["search of many r²SCAN relaxations, four at a time, in the small cell, 7 runs (73 atoms): 317 to 2,030 s each on 16 vCPUs (AMD EPYC).", "r²SCAN relaxation, in the main cell, 21 runs: 52 to 315 s each on 8 vCPUs (AMD EPYC).", "HSE06 band edges, in the primitive cell (6 atoms): 14 s on 32 vCPUs (AMD EPYC).", "r²SCAN band edges, in the primitive cell, 2 runs (6 atoms): 10 s each on 32 vCPUs (AMD EPYC).", "HSE06 relaxation, in the main cell, 9 runs: 6 to 16 s each on one H100.", "r²SCAN relaxation, in the large cell: 50 s on 32 vCPUs (AMD EPYC).", "r²SCAN relaxation, in the large cell, 3 runs: 6 to 8 s each on one H100."]}